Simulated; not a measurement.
{"title": "PH₃(g) → PH₂* + H*, at two bonded surface atoms (bare Ga and bare As) on In₀.₅Ga₀.₅As(110)", "sort": "dissociative adsorption", "process": "epitaxy on In₀.₅Ga₀.₅As from the vapour, or its doping, pretreatment or contamination", "equation": "PH₃(g) → PH₂* + H*", "surface": "In₀.₅Ga₀.₅As(110): unreconstructed, and the face of cleavage rather than the usual one of growth. It is clean. The site is two bonded surface atoms (Ga and As), which are bare. In the equation, * marks a group on the surface.", "molecules": ["phosphine"], "series": [{"series": "dissociative adsorption, as the crystal changes (reaction: PH₃(g) → PH₂* + H*; face: (110); cover of the other sites: none; site: two bonded surface atoms)", "what_changes": "the crystal", "here": "In₀.₅Ga₀.₅As, at two bonded surface atoms (bare Ga and bare As)"}, {"series": "dissociative adsorption, as the reaction changes (crystal: In₀.₅Ga₀.₅As; face: (110); cover of the other sites: none; at two bonded surface atoms (bare Ga and bare As))", "what_changes": "the reaction", "here": "PH₃(g) → PH₂* + H*"}], "method": {"slab": "The slab has 5 atomic layers, and was built at the weighted mean of the r²SCAN+rVV10 lattice constants of GaAs and InAs. Its atoms are in one fixed random arrangement, apart from the site's, and other arrangements would give other values. Its lowest layer is held, as is the underside's ending of H. The top's reconstruction and cover were chosen, and weren't tested against others. For this record DFT relaxed all but the 24 held atoms of the slab's 72 (Ga₁₅In₁₅As₃₀H₁₂), in a periodic cell of 12.44 by 11.73 Å at 90° (1.46 nm²) that is 25 Å high.", "dft": "Plane-wave PAW DFT in our DFT code, with a cutoff of 510 eV (around which the plane waves fade out), a 2×2 mesh of k-points shifted from Γ by 0.5 and 0.5 of a step, Gaussian smearing of 0.02 eV and a dipole correction. Each gas is one molecule in a box, at the same cutoff. Structures were converged on r²SCAN+rVV10's own forces, to 0.03 eV/Å unless a doubt says otherwise, by our optimiser, in which a learned potential only chooses the next point. Each energy is then a single point with a search for lower electronic states, magnetic ones included. The values in HSE06-D3(BJ), rev-vdW-DF2, RPBE and ωB97M-V are such single points on r²SCAN+rVV10's structures, and not those methods' own minima or saddles. RPBE has no dispersion term, so can put a state that dispersion binds, as it does a large adsorbed molecule, far too high.", "search": "Paths were searched with the potential PET-MAD (PET-MAD-S 1.6, learned from r²SCAN without spin), with D3(BJ) added. From 2 choices of reacting atoms it relaxed 104 poses with the bonds half made, tried to climb from 16 of them to saddles, and drove the bonds from 10 other starts, and found 14 paths, repeats included. The choices were of these sorts: PH₂ goes to the Ga atom and H to the As atom; PH₂ goes to the As atom and H to the Ga atom. 4 of the lowest paths were then tried in DFT. The record gives one that runs downhill from the gas if there is one, and otherwise the lowest, preferring those without side reactions. Each saddle has a negative curvature in DFT, and was followed down on both sides. A lower path, or another reaction altogether, may exist. Any barrier between the gas and the path's start wasn't searched for in DFT.", "zero_point_terms": "They are harmonic, from the vibrations of 10 atoms at and around the reacting bonds, with all the others held. Each is for r²SCAN+rVV10's own states, and needn't suit a method whose value is between others.", "warnings": "The optimiser's points go through the program's interface for dynamics, which can warn of a trajectory's energy whenever the search jumps to an unrelated structure. A real change of electronic state at a given structure shows against its single point, and is then listed as a doubt."}, "known_errors": ["This sort of step missed our check against measurements. Against 3 measured activation energies of hydrides' and HCl's sticking on Si(001) and Ge(001), with zero-point terms added and the lowest of our mechanisms for each, r²SCAN+rVV10 was off by 0.33 eV on average (98% of their mean size), and too low in each. On the same structures the error was 0.26 eV (77%) in HSE06-D3(BJ), 0.21 eV (62%) in rev-vdW-DF2, 0.19 eV (57%) in RPBE. An apparent activation energy of sticking is only a rough measure of the saddle's energy from the gas.", "In 94 random steps of this kind, a second search with two to four times the tries found a path more than 0.1 eV lower, or one with no barrier, in 6, where barriers averaged 1.0 eV. Six slower ones hadn't ended, and neither search can find a mechanism that wasn't among its routes.", "On our structures, mostly of non-metals, VASP's single points repeated 133 of r²SCAN+rVV10's barriers to 0.008 eV on average (1% of their mean size), and 159 reaction energies to 0.012 eV (1%). A finer k-mesh moved such values by under 0.01 eV on average (under 1%), and by 0.17 eV at most.", "Energies are electronic ones, extrapolated to no smearing, with no zero-point, thermal or entropy terms and no spin–orbit coupling. They hold for this slab and coverage, and the slab's size wasn't varied for this case."], "reacting_bonds": {"site_and_mechanism": "PH₂ goes to the Ga atom and H to the As atom", "bonds_to_form": ["P73–Ga8", "H74–As4"], "bonds_to_break": ["P73–H74"]}, "outcome": "One saddle was found on the path.", "values": [{"quantity": "barrier", "definition": "The energy of the saddle less that of the path's start.", "eV": {"r²SCAN+rVV10": 1.33, "HSE06-D3(BJ)": 1.39, "rev-vdW-DF2": 1.3, "RPBE": 1.29, "ωB97M-V": 1.64}, "agreement": "The slab's 4 methods with dispersion span 0.34 eV, or 26% of r²SCAN+rVV10's value.", "zero_point_term_to_add_eV": {"r²SCAN+rVV10": -0.12}}, {"quantity": "saddle's energy from the gas", "definition": "The energy of the saddle less that of the reactants apart. It's negative where the saddle lies below the gas's level.", "eV": {"r²SCAN+rVV10": 0.57, "HSE06-D3(BJ)": 0.49, "rev-vdW-DF2": 0.69, "RPBE": 1.14, "ωB97M-V": 0.92}, "agreement": "The slab's 4 methods with dispersion agree on the sign, and span 0.43 eV, or 75% of r²SCAN+rVV10's value. RPBE, without dispersion, has the same sign as r²SCAN+rVV10.", "zero_point_term_to_add_eV": {"r²SCAN+rVV10": -0.04}}, {"quantity": "reverse barrier", "definition": "The energy of the saddle less that of the path's end.", "eV": {"r²SCAN+rVV10": 1.08, "HSE06-D3(BJ)": 1.15, "rev-vdW-DF2": 1.05, "RPBE": 1.06, "ωB97M-V": 1.42}, "agreement": "The slab's 4 methods with dispersion span 0.37 eV, or 34% of r²SCAN+rVV10's value.", "zero_point_term_to_add_eV": {"r²SCAN+rVV10": -0.07}}, {"quantity": "adsorption energy", "definition": "The energy of the path's start less that of the reactants apart. It's negative where the gas binds, before it reacts. Only places near the reacting sites were searched.", "eV": {"r²SCAN+rVV10": -0.76, "HSE06-D3(BJ)": -0.9, "rev-vdW-DF2": -0.61, "RPBE": -0.14, "ωB97M-V": -0.72}, "agreement": "The slab's 4 methods with dispersion agree on the sign, and span 0.29 eV, or 38% of r²SCAN+rVV10's value. RPBE, without dispersion, has the same sign as r²SCAN+rVV10.", "zero_point_term_to_add_eV": {"r²SCAN+rVV10": 0.07}}, {"quantity": "reaction energy", "definition": "The energy of the path's end less that of the reactants apart. It's negative where the step releases energy. The product is the minimum in which this path ends, and may not be the lowest.", "eV": {"r²SCAN+rVV10": -0.51, "HSE06-D3(BJ)": -0.66, "rev-vdW-DF2": -0.36, "RPBE": 0.08, "ωB97M-V": -0.5}, "agreement": "The slab's 4 methods with dispersion agree on the sign, and span 0.30 eV, or 59% of r²SCAN+rVV10's value. RPBE, without dispersion, has the opposite sign to r²SCAN+rVV10.", "zero_point_term_to_add_eV": {"r²SCAN+rVV10": 0.02}}], "rate_constants": {"about": "log₁₀ of rates in s⁻¹ over one saddle at one site, by harmonic transition-state theory. Each takes its method's energies, and r²SCAN+rVV10's quantum vibrations of the atoms that the zero-point terms cover, with those under 50 cm⁻¹ raised to that. The spread is that of the methods with dispersion. It isn't the whole error, since tunnelling, other paths, anharmonic motion and the other atoms' entropy are left out. None is given where a barrier is too low for the theory, or from a molecule that the method binds by under 3kT. They haven't been checked against measurements, and aren't rates of growth or etching.", "tables": [{"of": "From the gas over the saddle. It's for a free site and an ideal gas at 1 Torr, and holds while adsorbed molecules mostly desorb again. None is given where they would mostly fill the site.", "rates": [{"celsius": 400, "log10_per_second": {"r²SCAN+rVV10": -1.8, "HSE06-D3(BJ)": -1.2, "rev-vdW-DF2": -2.7, "RPBE": -6.0, "ωB97M-V": -4.4}, "spread_in_decades": 3.2}, {"celsius": 550, "log10_per_second": {"r²SCAN+rVV10": -0.9, "HSE06-D3(BJ)": -0.4, "rev-vdW-DF2": -1.7, "RPBE": -4.4, "ωB97M-V": -3.1}, "spread_in_decades": 2.7}, {"celsius": 700, "log10_per_second": {"r²SCAN+rVV10": -0.3, "HSE06-D3(BJ)": 0.1, "rev-vdW-DF2": -0.9, "RPBE": -3.3, "ωB97M-V": -2.1}, "spread_in_decades": 2.2}]}, {"of": "From the path's start over the saddle. The molecule can desorb instead, so this doesn't rank gases by how readily they react.", "rates": [{"celsius": 400, "log10_per_second": {"r²SCAN+rVV10": 3.1, "HSE06-D3(BJ)": 2.7, "rev-vdW-DF2": 3.3, "RPBE": null, "ωB97M-V": 0.8}, "spread_in_decades": 2.5}, {"celsius": 550, "log10_per_second": {"r²SCAN+rVV10": 4.8, "HSE06-D3(BJ)": 4.4, "rev-vdW-DF2": 5.0, "RPBE": null, "ωB97M-V": 2.9}, "spread_in_decades": 2.1}, {"celsius": 700, "log10_per_second": {"r²SCAN+rVV10": 6.0, "HSE06-D3(BJ)": 5.7, "rev-vdW-DF2": 6.1, "RPBE": null, "ωB97M-V": 4.4}, "spread_in_decades": 1.7}]}, {"of": "Backwards from the path's end over the saddle.", "rates": [{"celsius": 400, "log10_per_second": {"r²SCAN+rVV10": 4.9, "HSE06-D3(BJ)": 4.3, "rev-vdW-DF2": 5.0, "RPBE": 5.0, "ωB97M-V": 2.3}, "spread_in_decades": 2.7}, {"celsius": 550, "log10_per_second": {"r²SCAN+rVV10": 6.3, "HSE06-D3(BJ)": 5.8, "rev-vdW-DF2": 6.4, "RPBE": 6.4, "ωB97M-V": 4.2}, "spread_in_decades": 2.2}, {"celsius": 700, "log10_per_second": {"r²SCAN+rVV10": 7.2, "HSE06-D3(BJ)": 6.9, "rev-vdW-DF2": 7.4, "RPBE": 7.3, "ωB97M-V": 5.5}, "spread_in_decades": 1.9}]}]}, "states": {"about": "All of these are r²SCAN+rVV10's, unless a key names another method. An atom's number is its place in the cell, and a bonded neighbour is any atom within about 1.3 times the sum of the covalent radii, which at a saddle can be a mere contact. Energies count from the surface before the step, with any arriving gas far away. An imaginary wavenumber is from DFT's curvature along a direction that the optimiser's model gave, so its size is a lower limit. Stiff vibrations are the harmonic ones above 1300 cm⁻¹, of the atoms around the reacting bonds alone. A slab's gap and edges are those of the whole thin slab at its k-points, surface states and underside included, so they aren't the material's own. Those points omit Γ, so they can overstate even the slab's gap, and serve only to compare states. Where a molecule has no bound empty level, its LUMO is a state of its box. The dipole is the whole cell's, and is positive where its positive end is on top.", "in_order": [{"state": "the surface before the step", "is": "a minimum", "bonded_neighbours_Å": {"As4": "Ga8 2.42, In7 2.58, In16 2.65", "Ga8": "As4 2.42, As5 2.43, As20 2.44"}, "bader_charges_e": {"As4": -0.66, "Ga8": 0.66}, "gap_eV": {"r²SCAN+rVV10": 1.71, "HSE06-D3(BJ)": 2.08}, "band_edges_from_the_vacuum_eV": {"r²SCAN+rVV10": {"highest_filled": -5.39, "lowest_empty": -3.68}, "HSE06-D3(BJ)": {"highest_filled": -5.55, "lowest_empty": -3.47}}, "dipole_e_Å": 0.03}, {"state": "the arriving gas", "is": "a molecule of PH₃", "lengths_Å": {"P73–H74": 1.42}, "stiff_vibrations_per_cm": [2395, 2403, 2405], "bonded_neighbours_Å": {"P73": "H74 1.42, H75 1.42, H76 1.42", "H74": "P73 1.42"}, "bader_charges_e": {"P73": 1.52, "H74": -0.51}, "homo_lumo_gap_eV": {"r²SCAN+rVV10": 6.77, "HSE06-D3(BJ)": 6.92}}, {"state": "the path's start", "is": "a minimum", "energy_eV": -0.76, "lengths_Å": {"P73–Ga8": 2.49, "H74–As4": 3.78, "P73–H74": 1.41}, "stiff_vibrations_per_cm": [2413, 2449, 2460], "bonded_neighbours_Å": {"As4": "Ga8 2.45, In7 2.58, In16 2.64", "Ga8": "As4 2.45, As5 2.46, As20 2.47, P73 2.49", "P73": "H76 1.41, H74 1.41, H75 1.41, Ga8 2.49", "H74": "P73 1.41"}, "bader_charges_e": {"As4": -0.69, "Ga8": 0.71, "P73": 1.6, "H74": -0.49, "sum over the atoms from the gas": 0.13}, "gap_eV": {"r²SCAN+rVV10": 1.73, "HSE06-D3(BJ)": 2.11}, "dipole_e_Å": 0.42}, {"state": "the saddle", "is": "a saddle", "energy_eV": 0.57, "lengths_Å": {"P73–Ga8": 2.37, "H74–As4": 1.73, "P73–H74": 1.84}, "angles_deg": {"H74–P73–Ga8": 77, "P73–H74–As4": 120}, "imaginary_wavenumber_per_cm": 850, "stiff_vibrations_per_cm": [2353, 2419], "bonded_neighbours_Å": {"As4": "H74 1.73, Ga8 2.50, In7 2.58, In16 2.65", "Ga8": "P73 2.37, As20 2.44, As5 2.46, As4 2.50", "P73": "H75 1.41, H76 1.42, H74 1.84, Ga8 2.37", "H74": "As4 1.73, P73 1.84"}, "bader_charges_e": {"As4": -0.64, "Ga8": 0.74, "P73": 0.8, "H74": 0.02, "sum over the atoms from the gas": -0.16}, "gap_eV": {"r²SCAN+rVV10": 1.76, "HSE06-D3(BJ)": 2.14}, "dipole_e_Å": 0.15}, {"state": "the path's end", "is": "a minimum", "energy_eV": -0.51, "lengths_Å": {"P73–Ga8": 2.34, "H74–As4": 1.51, "P73–H74": 4.03}, "stiff_vibrations_per_cm": [2192, 2353, 2366], "bonded_neighbours_Å": {"As4": "H74 1.51, Ga8 2.54, In7 2.60, In16 2.65", "Ga8": "P73 2.34, As5 2.46, As20 2.50, As4 2.54", "P73": "H76 1.42, H75 1.42, Ga8 2.34", "H74": "As4 1.51"}, "bader_charges_e": {"As4": -0.33, "Ga8": 0.76, "P73": 0.71, "H74": -0.21, "sum over the atoms from the gas": -0.5}, "gap_eV": {"r²SCAN+rVV10": 1.79, "HSE06-D3(BJ)": 2.16}, "dipole_e_Å": -0.07}]}, "structures": {"about": "Positions in Å of the reacting groups and the atoms that hold them, with the vacuum along +z. The slab is periodic in its plane, so two bonded atoms may be printed a cell apart. The minima and saddles are r²SCAN+rVV10's.", "the path's start": "As4 2.25 4.25 16.04; As5 6.09 4.10 15.89; In7 0.05 5.42 15.35; Ga8 4.20 5.60 15.41; In16 2.09 2.92 13.77; As20 4.16 7.38 13.69; P73 4.37 6.94 17.50; H74 4.09 6.23 18.68; H75 3.49 8.04 17.65; H76 5.59 7.55 17.84", "the saddle": "As4 2.24 4.41 15.75; As5 6.05 4.12 15.88; In7 -0.06 5.48 15.32; Ga8 4.30 5.80 15.48; In16 2.09 2.76 13.68; As20 4.19 7.44 13.68; P73 3.74 6.24 17.74; H74 2.74 4.74 17.37; H75 2.81 7.30 17.75; H76 4.72 6.78 18.62", "the path's end": "As4 2.25 4.57 15.61; As5 6.07 4.07 15.92; In7 -0.17 5.49 15.33; Ga8 4.41 5.88 15.75; In16 2.10 2.83 13.61; As20 4.18 7.37 13.75; P73 4.30 6.88 17.85; H74 2.20 3.61 16.78; H75 3.55 8.00 17.41; H76 5.54 7.56 17.69"}, "run_times": ["relaxations with the learned potential PET-MAD and D3(BJ) (72 atoms): 28 s on 8 vCPUs (AMD EPYC).", "search for the step's paths with the learned potential PET-MAD and D3(BJ) (76 atoms): 886 s on 16 vCPUs (Intel Xeon).", "r²SCAN+rVV10 relaxation in our DFT code, with the learned potential PET-MAD choosing the steps, 3 runs (72 to 76 atoms): 102 to 265 s each on 16 vCPUs (AMD EPYC, Intel Xeon).", "r²SCAN+rVV10 single point in our DFT code, with a search for lower electronic states, 6 runs (72 to 76 atoms): 127 to 609 s each on 16 vCPUs (AMD EPYC, AMD EPYC 9755, Intel Xeon).", "r²SCAN+rVV10 relaxation of a molecule in our DFT code, with the learned potential PET-MAD choosing the steps, 2 runs (4 atoms): 12 to 22 s each on 8 vCPUs (AMD EPYC).", "r²SCAN+rVV10 single point of a molecule in our DFT code, with a search for lower electronic states (4 atoms): 16 s on 8 vCPUs (AMD EPYC).", "r²SCAN+rVV10 search for saddles and their ends in our DFT code, with the learned potential PET-MAD choosing the steps (76 atoms): 1,447 s on 16 vCPUs (Intel Xeon).", "rev-vdW-DF2 single point of a molecule in our DFT code, with a search for lower electronic states (4 atoms): 9 s on 8 vCPUs (AMD EPYC).", "RPBE single point of a molecule in our DFT code, with a search for lower electronic states (4 atoms): 6 s on 8 vCPUs (AMD EPYC).", "HSE06-D3(BJ) single point of a molecule in our DFT code, with a search for lower electronic states (4 atoms): 10 s on 8 vCPUs (AMD EPYC).", "ωB97M-V single point of a molecule in our DFT code, with a search for lower electronic states (4 atoms): 29 s on 8 vCPUs (AMD EPYC).", "rev-vdW-DF2 single point in our DFT code, with a search for lower electronic states (72 atoms): 173 s on 16 vCPUs (Intel Xeon).", "RPBE single point in our DFT code, with a search for lower electronic states (72 atoms): 119 s on 16 vCPUs (Intel Xeon).", "HSE06-D3(BJ) single point in our DFT code, with a search for lower electronic states (72 atoms): 32 s on one H100.", "ωB97M-V single point in our DFT code, with a search for lower electronic states (72 atoms): 67 s on one H100.", "rev-vdW-DF2 single points on 3 structures in our DFT code, with a search for lower electronic states (76 atoms): 540 s on 16 vCPUs (Intel Xeon).", "RPBE single points on 3 structures in our DFT code, with a search for lower electronic states (76 atoms): 363 s on 16 vCPUs (Intel Xeon).", "HSE06-D3(BJ) single points on 3 structures in our DFT code, with a search for lower electronic states (76 atoms): 94 s on one H100.", "ωB97M-V single points on 3 structures in our DFT code, with a search for lower electronic states (76 atoms): 227 s on one H100.", "r²SCAN+rVV10 force constants by finite differences in our DFT code, 4 runs (72 to 76 atoms): 961 to 1,955 s each on 16 vCPUs (AMD EPYC, Intel Xeon).", "r²SCAN+rVV10 force constants by finite differences in our DFT code (4 atoms): 36 s on 8 vCPUs (AMD EPYC)."]}